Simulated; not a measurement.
{"formula": "Ba4SnS5", "space_group": "I4", "property": "electric field gradients and quadrupole couplings", "method": {"name": "r²SCAN+rVV10", "program": "dft", "known_error": "In our tests on 74 crystals, 83 quadrupole couplings of various elements lay typically 10% from the measured ones, and within 25% four times in five, though small ones can be far off."}, "notes": ["The gradients are for atoms at rest. Vzz is the tensor's principal value of largest size. A coupling is the size of eQVzz/h, for the isotope's tabulated quadrupole moment Q (Stone, IAEA, INDC(NDS)-0833, 2021). A site's number counts its element's sites in the structure's order.", "Spin–orbit coupling is left out, which can move the gradients at and beside Sn. In our tests it moved some heavy elements' by next to nothing, and Bi's in Bi₂Se₃ by over half.", "The remaining notes are on the crystal's structure and ground state.", "The gap in r²SCAN+rVV10 is typically 20 to 30% too narrow, by our tests."], "caution": "Some of these results are doubtful; see the notes after them.", "values": {"sites": {"Ba": {"Vzz_1e21_V_per_m2": -3.01, "asymmetry": 0.81, "isotope": "137Ba", "quadrupole_coupling_size_MHz": 17.2, "highest_NQR_line_MHz": 9.49}, "Sn": {"Vzz_1e21_V_per_m2": -21.0, "asymmetry": 0.0}, "S1": {"Vzz_1e21_V_per_m2": 8.99, "asymmetry": 0.0, "Vzz_axis": "along c (towards a neighbouring Sn)", "isotope": "33S", "quadrupole_coupling_size_MHz": 15.1, "highest_NQR_line_MHz": 7.54}, "S2": {"Vzz_1e21_V_per_m2": 4.05, "asymmetry": 0.06, "Vzz_axis": "at right angles to c (along its bonds to Ba and Sn)", "isotope": "33S", "quadrupole_coupling_size_MHz": 6.79, "highest_NQR_line_MHz": 3.4}}}, "structure": {"cell": {"a": 9.921, "c": 6.36}, "sites": [["Ba", "8c", 0.1002, 0.2979, 0], ["Sn", "2a", 0, 0, 0.4881], ["S", "2a", 0, 0, 0.0888], ["S", "8c", 0.0968, 0.2942, 0.499]], "relaxed_in": "r²SCAN+rVV10", "starting_structure": "a calculated one from the Alexandria database"}, "ground_state": {"method": "r²SCAN+rVV10", "program": "dft", "energy_above_hull_meV_per_atom": 41, "magnetic_order": "none"}, "notes_on_the_results": {"notes": ["By Löwdin's projections, S1's p orbital along the axis of Vzz holds 1.43 electrons, and the two across it 1.66 each on average; S2's p orbital along the axis of Vzz holds 1.55 electrons, and the two across it 1.63 each on average. These counts move charge from anions to cations, so they compare only between sites with like neighbours, and to about 0.03 electron. In our tests such counts followed large changes of a gradient, but not always those of about 10%.", "Where the asymmetry is near 1, Vzz's sign and axis say little."]}, "run_times": {"this_property": ["r²SCAN+rVV10 single point with electric field gradients (10 atoms, 160 k-points): 32 s on 4 vCPUs (AMD EPYC).", "r²SCAN+rVV10 single point (10 atoms, 160 k-points): 39 s on 4 vCPUs (AMD EPYC).", "Together these used 4.7 vCPU-minutes."]}}